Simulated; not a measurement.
{"material": "amorphous SiO₂/largely crystalline HfO₂ with an oxide layer of 75% V and 25% Ti", "family": "dipole layers between amorphous silica and largely crystalline hafnia", "design": {"dopant": "V", "codopant": "Ti", "share": 25}, "added_cations_1e14_per_cm2": {"Ti": 1.81, "V": 5.44}, "method": "Learned potentials made this structure. NEP89 quenched the two films, and PET-MAD relaxed them, and then, with every mass set to 25 u, melted the middle of the stack at 5000 K, held it at 3200 K for 4.5 ps, cooled it to 1400 K in 9 ps and then to 100 K, and relaxed it. r²SCAN at 500 eV (PAW, Γ point, dipole correction) then relaxed it for up to 12 steps, towards 0.12 eV/Å. Atoms tagged 0 stayed where the potentials put them, and those tagged 2 moved as one body. The undoped stacks' and crystalline oxides' values were calculated beforehand in the DFT code, with the same PAW files. A threshold shift is the vacuum step of a blank, which is the same stack with a layer of HfO₂, less this stack's.", "check_against_measurements": "This method missed its check: for six elements, differences between mean shifts were 0.32 V off, where 0.25 was allowed and predicting no change gives 0.44. That supports a large change's direction, and not its size. The other quantities are unchecked. Measured with Ti alone, in other stacks: about +0.25 V for 1 nm of its oxide (Maeng et al., Applied Physics Letters 96, 082905, 2010). No measured shift was compared for V.", "limits": "There is no silicon channel, gate metal or fixed charge, and the layer was put at the interface by hand. The potentials have no explicit long-range electrostatics. PET-MAD's energies favour large dipoles more than r²SCAN's do, so it probably exaggerates differences between layers. The slab's free faces can set its gap. The melt's height is fixed by an assumed volume for each oxide, which the added thickness mostly repeats.", "note": "This is one small glass. Its step scatters from glass to glass by 0.6 to 1.2 V, depending on the layer, so only the mean of many is a prediction. A state's shares are as the DFT code divides it among the atoms, and another division would give other shares.", "zero_of_the_shifts": "The blank only adds HfO₂ to HfO₂, which should shift nothing, yet its vacuum step lies 0.26 ± 0.05 V from that of the stack with no layer, for an unknown cause. So the zero of these shifts is unsure by about that much, and those from the blank were mostly more negative than the measured ones. This layer's mean shift is negative from the blank and positive from the stack with no layer, so the calculation doesn't show which way it moves a threshold.", "threshold_shift_of_all_cells_V": {"mean": -0.222, "standard_error": 0.061, "cells": 125, "mean_from_the_stack_with_no_layer": 0.061}, "r2SCAN": {"vacuum_step_hafnia_less_silica_eV": -1.159, "slab_gap_eV": 1.835, "highest_filled_state_shares": {"O": 0.94, "Si": 0.0, "Hf": 0.05, "V": 0.01, "Ti": 0.0}, "lowest_empty_state_shares": {"O": 0.25, "Si": 0.01, "Hf": 0.04, "V": 0.71, "Ti": 0.0}, "threshold_shift_V": -0.258, "largest_force_left_eV_per_angstrom": 0.117, "dopants": {"Ti": {"effective_coordination_number": 4.61, "oxygen_bond_angstrom": 1.879, "share_of_its_oxygens_on_Si": 0.0, "share_of_its_oxygens_on_Hf": 0.82}, "V": {"effective_coordination_number": 3.69, "oxygen_bond_angstrom": 1.705, "share_of_its_oxygens_on_Si": 0.3, "share_of_its_oxygens_on_Hf": 0.52}}, "Si_O_Si_bridges": 43, "oxygens_on_one_Si": 10, "O_O_bonds": 0}, "structure_from_the_learned_potentials": {"cell_angstrom": [10.5, 10.5, 30.0], "elements": "O O O O O O Si O O O O O Si Si O O Si O O Si O O Si Si O O O Si O Si Si O O O O O Si O O O Si O O Si Si Si O Si Si Si Si Si O O Si Si O O O O O Si O O Si O O O O O O O Hf O Hf Hf O Hf Hf Hf O Hf O O O O O O O Hf Hf O Hf Hf O O O O Hf O O O Hf O O O O Hf O O O O O Hf O O O Hf Hf Hf O Hf O O O Hf Hf O O O O O O O O O O Hf Hf O O O Hf O O O V O O O O O V V V O O O O O V O O Ti O O Ti V O O O", "tags": "110111010000111101000011111101010110011010100010111110011111100110000001211121212222122121212111212211212112111221112111122221221122122221211122111111111111111111111111111", "positions_angstrom": [[8.34, 3.969, 11.734], [2.947, 9.175, 13.178], [5.738, 10.232, 6.434], [4.069, 6.835, 14.097], [2.272, 5.021, 13.79], [4.469, 0.956, 10.913], [6.43, 6.566, 7.663], [0.473, 5.919, 11.955], [1.25, 0.537, 7.548], [0.655, 1.933, 5.427], [3.642, 8.702, 6.873], [6.142, 5.999, 9.184], [5.611, 3.27, 14.324], [5.229, 6.966, 10.125], [10.076, 1.249, 9.157], [3.279, 8.604, 15.822], [0.728, 7.141, 8.064], [2.249, 1.808, 9.603], [9.621, 7.134, 5.517], [8.644, 1.46, 8.402], [10.139, 5.967, 7.821], [3.02, 0.403, 5.755], [3.467, 5.486, 14.774], [0.029, 1.763, 12.776], [5.347, 2.772, 17.866], [9.454, 1.632, 11.577], [9.08, 7.601, 10.853], [1.384, 4.655, 12.474], [0.461, 9.756, 5.322], [3.88, 8.448, 14.298], [0.999, 1.764, 8.584], [3.565, 4.677, 8.912], [2.16, 6.698, 7.411], [0.905, 7.255, 9.672], [6.615, 4.352, 13.684], [4.944, 6.432, 6.948], [1.363, 0.512, 5.931], [7.915, 2.428, 9.507], [7.311, 7.499, 15.098], [7.773, 0.113, 8.176], [3.354, 0.599, 9.792], [8.379, 9.39, 6.005], [2.988, 5.868, 16.306], [7.14, 9.61, 7.062], [4.124, 10.233, 6.812], [3.674, 7.267, 7.584], [6.863, 1.755, 11.807], [10.28, 2.947, 6.412], [0.173, 7.306, 11.109], [7.666, 7.747, 11.646], [1.874, 9.719, 12.068], [8.156, 2.467, 11.123], [7.466, 6.339, 12.385], [0.056, 8.493, 7.468], [9.87, 8.713, 6.016], [5.299, 2.115, 11.654], [1.185, 0.62, 12.569], [0.755, 8.558, 11.949], [5.165, 3.376, 10.65], [7.753, 8.916, 12.765], [9.119, 5.131, 14.103], [9.252, 5.818, 6.465], [8.962, 2.128, 6.95], [4.508, 6.021, 11.226], [7.917, 4.934, 12.967], [9.746, 4.379, 5.821], [3.961, 7.389, 9.179], [6.796, 8.162, 7.726], [7.65, 5.815, 6.87], [4.055, 0.388, 8.306], [0.745, 3.134, 7.728], [2.546, 9.905, 10.574], [5.085, 6.69, 23.148], [4.587, 1.342, 21.09], [4.377, 4.683, 17.986], [4.943, 7.409, 19.404], [5.084, 2.806, 24.621], [7.163, 9.512, 20.721], [3.334, 4.102, 24.251], [8.377, 1.491, 15.582], [1.585, 2.807, 24.624], [6.836, 9.353, 24.249], [10.335, 0.323, 22.863], [6.835, 2.852, 22.667], [1.579, 9.628, 21.16], [5.087, 8.058, 24.619], [5.084, 10.498, 24.673], [10.172, 5.12, 19.468], [3.333, 2.851, 22.666], [8.65, 6.909, 19.158], [3.335, 9.352, 24.249], [8.428, 3.332, 20.353], [6.832, 4.102, 24.251], [0.082, 3.296, 20.64], [8.704, 0.365, 21.19], [1.144, 6.817, 18.034], [3.335, 0.324, 22.859], [3.363, 5.976, 19.205], [8.583, 6.688, 23.149], [10.338, 8.103, 22.662], [1.443, 6.911, 21.031], [1.839, 4.256, 20.722], [10.335, 9.35, 24.25], [0.745, 4.096, 16.008], [3.336, 5.575, 22.862], [5.336, 0.134, 17.101], [5.178, 9.102, 20.855], [1.584, 6.688, 23.147], [3.564, 8.853, 18.894], [2.66, 3.47, 18.294], [1.395, 9.203, 17.135], [8.585, 8.057, 24.62], [8.584, 10.499, 24.678], [6.795, 4.71, 20.841], [4.955, 3.968, 19.989], [0.661, 6.924, 15.504], [10.336, 2.85, 22.669], [8.716, 3.79, 18.345], [1.311, 2.525, 17.161], [3.316, 2.722, 20.332], [10.132, 0.847, 16.727], [5.086, 1.439, 23.148], [3.336, 8.102, 22.664], [1.584, 5.248, 24.674], [5.084, 5.248, 24.676], [3.45, 10.099, 20.632], [1.585, 1.438, 23.151], [8.586, 2.808, 24.624], [6.518, 2.241, 15.149], [6.938, 8.04, 19.251], [8.581, 5.248, 24.677], [6.833, 5.574, 22.861], [6.518, 0.553, 19.502], [6.838, 8.103, 22.663], [1.584, 8.057, 24.618], [6.837, 0.326, 22.861], [1.586, 10.498, 24.676], [3.343, 10.214, 17.318], [10.334, 4.102, 24.253], [2.364, 4.224, 11.265], [5.428, 6.325, 21.026], [8.284, 6.177, 21.046], [8.587, 1.44, 23.152], [10.332, 5.575, 22.863], [9.071, 8.502, 20.417], [5.371, 6.326, 17.776], [3.864, 4.544, 10.451], [2.502, 1.23, 16.372], [0.604, 3.285, 12.792], [5.312, 9.193, 14.235], [7.816, 10.119, 15.368], [10.454, 2.677, 18.683], [1.778, 7.337, 16.591], [6.189, 1.313, 18.021], [9.747, 4.933, 15.749], [7.375, 5.188, 18.916], [4.758, 2.515, 13.143], [1.499, 1.804, 21.038], [7.825, 1.86, 17.636], [4.508, 4.236, 15.148], [10.34, 9.85, 17.666], [9.227, 5.727, 17.17], [3.137, 0.899, 19.055], [10.293, 9.721, 21.059], [8.809, 3.541, 16.186], [6.287, 8.019, 10.784], [1.572, 5.849, 19.725], [7.057, 8.901, 14.411], [0.067, 10.372, 19.228], [9.691, 1.634, 14.145], [9.282, 8.56, 17.749]]}, "structure_after_r2SCAN": {"cell_angstrom": [10.5, 10.5, 30.0], "elements": "O O O O O O Si O O O O O Si Si O O Si O O Si O O Si Si O O O Si O Si Si O O O O O Si O O O Si O O Si Si Si O Si Si Si Si Si O O Si Si O O O O O Si O O Si O O O O O O O Hf O Hf Hf O Hf Hf Hf O Hf O O O O O O O Hf Hf O Hf Hf O O O O Hf O O O Hf O O O O Hf O O O O O Hf O O O Hf Hf Hf O Hf O O O Hf Hf O O O O O O O O O O Hf Hf O O O Hf O O O V O O O O O V V V O O O O O V O O Ti O O Ti V O O O", "tags": "110111010000111101000011111101010110011010100010111110011111100110000001211121212222122121212111212211212112111221112111122221221122122221211122111111111111111111111111111", "positions_angstrom": [[8.084, 3.9, 11.643], [2.743, 9.173, 13.032], [5.738, 10.232, 6.434], [3.721, 6.802, 13.977], [1.983, 4.931, 13.608], [4.328, 0.746, 10.94], [6.43, 6.566, 7.663], [0.176, 5.875, 11.858], [1.25, 0.537, 7.548], [0.655, 1.933, 5.427], [3.642, 8.702, 6.873], [6.142, 5.999, 9.184], [5.253, 3.254, 14.208], [5.168, 6.888, 10.127], [10.071, 1.284, 9.172], [2.793, 8.572, 15.656], [0.728, 7.141, 8.064], [2.255, 1.814, 9.585], [9.621, 7.134, 5.517], [8.644, 1.46, 8.402], [10.139, 5.967, 7.821], [3.02, 0.403, 5.755], [3.105, 5.452, 14.629], [-0.234, 1.697, 12.701], [4.793, 2.812, 17.663], [9.174, 1.496, 11.53], [8.888, 7.603, 10.784], [1.098, 4.598, 12.299], [0.461, 9.756, 5.322], [3.554, 8.409, 14.207], [0.999, 1.764, 8.584], [3.498, 4.694, 8.793], [2.16, 6.698, 7.411], [0.822, 7.254, 9.673], [6.28, 4.297, 13.533], [4.944, 6.432, 6.948], [1.363, 0.512, 5.931], [7.807, 2.394, 9.447], [6.994, 7.393, 15.075], [7.773, 0.113, 8.176], [3.256, 0.516, 9.755], [8.379, 9.39, 6.005], [2.507, 5.821, 16.112], [7.14, 9.61, 7.062], [4.124, 10.233, 6.812], [3.674, 7.267, 7.584], [6.626, 1.716, 11.761], [10.28, 2.947, 6.412], [-0.026, 7.287, 11.048], [7.496, 7.726, 11.613], [1.64, 9.702, 11.961], [7.929, 2.392, 11.067], [7.22, 6.284, 12.247], [0.056, 8.493, 7.468], [9.87, 8.713, 6.016], [5.054, 2.012, 11.599], [0.949, 0.586, 12.49], [0.529, 8.533, 11.906], [4.864, 3.205, 10.52], [7.561, 8.83, 12.795], [8.786, 5.07, 13.959], [9.252, 5.818, 6.465], [8.962, 2.128, 6.95], [4.421, 5.868, 11.149], [7.601, 4.867, 12.84], [9.746, 4.379, 5.821], [3.961, 7.389, 9.179], [6.796, 8.162, 7.726], [7.65, 5.815, 6.87], [4.055, 0.388, 8.306], [0.745, 3.134, 7.728], [2.3, 9.876, 10.454], [4.342, 6.734, 22.947], [3.848, 1.366, 20.881], [3.767, 4.714, 17.826], [4.224, 7.45, 19.239], [4.341, 2.85, 24.42], [6.435, 9.539, 20.521], [2.592, 4.146, 24.05], [7.984, 1.457, 15.432], [0.842, 2.851, 24.423], [6.093, 9.397, 24.048], [9.592, 0.368, 22.662], [6.092, 2.897, 22.466], [0.847, 9.702, 21.06], [4.344, 8.102, 24.418], [4.342, 10.543, 24.472], [9.485, 5.206, 19.307], [2.59, 2.896, 22.465], [7.932, 6.919, 18.987], [2.592, 9.397, 24.048], [7.758, 3.365, 20.172], [6.09, 4.146, 24.05], [-0.618, 3.369, 20.463], [7.972, 0.379, 20.989], [0.598, 6.755, 17.745], [2.592, 0.369, 22.658], [2.701, 5.984, 19.033], [7.84, 6.733, 22.948], [9.595, 8.147, 22.462], [0.719, 6.979, 20.81], [1.156, 4.312, 20.513], [9.592, 9.394, 24.049], [0.325, 4.105, 15.874], [2.593, 5.619, 22.661], [4.675, 0.171, 16.855], [4.451, 9.155, 20.675], [0.842, 6.733, 22.946], [2.839, 8.885, 18.724], [2.068, 3.467, 18.112], [0.788, 9.148, 16.88], [7.842, 8.102, 24.419], [7.842, 10.543, 24.477], [6.085, 4.723, 20.649], [4.285, 3.979, 19.809], [0.181, 6.861, 15.224], [9.593, 2.894, 22.468], [8.052, 3.776, 18.146], [0.712, 2.486, 17.024], [2.601, 2.76, 20.128], [9.609, 0.84, 16.638], [4.343, 1.483, 22.948], [2.593, 8.146, 22.463], [0.842, 5.292, 24.473], [4.342, 5.293, 24.475], [2.704, 10.136, 20.447], [0.842, 1.483, 22.95], [7.843, 2.852, 24.423], [6.113, 2.197, 15.04], [6.22, 8.076, 19.07], [7.838, 5.292, 24.476], [6.09, 5.619, 22.66], [5.805, 0.578, 19.262], [6.096, 8.147, 22.462], [0.842, 8.101, 24.417], [6.094, 0.371, 22.66], [0.843, 10.542, 24.476], [2.707, 10.225, 17.13], [9.591, 4.147, 24.052], [2.077, 4.28, 11.047], [4.716, 6.352, 20.834], [7.55, 6.209, 20.859], [7.844, 1.484, 22.951], [9.59, 5.619, 22.662], [8.355, 8.517, 20.215], [4.722, 6.377, 17.628], [3.662, 4.47, 10.341], [1.871, 1.212, 16.155], [0.335, 3.218, 12.598], [5.024, 9.087, 14.212], [7.462, 10.051, 15.353], [9.815, 2.746, 18.522], [1.264, 7.302, 16.34], [5.585, 1.326, 17.76], [9.324, 4.915, 15.621], [6.706, 5.174, 18.707], [4.432, 2.475, 13.026], [0.778, 1.862, 20.837], [7.261, 1.827, 17.457], [4.169, 4.238, 15.011], [9.741, 9.766, 17.478], [8.67, 5.711, 16.963], [2.386, 0.92, 18.841], [9.562, 9.725, 20.9], [8.394, 3.479, 16.033], [6.117, 8.03, 10.779], [0.887, 5.894, 19.525], [6.76, 8.799, 14.394], [-0.556, 10.268, 19.04], [9.409, 1.608, 14.067], [8.671, 8.485, 17.57]]}, "run_times": ["melt and quench of 2 cells with the learned potential PET-MAD, 64 runs (171 atoms): 2,806 to 5,474 s each on 4 vCPUs (AMD EPYC, Intel Xeon).", "r²SCAN relaxation, 127 runs (171 atoms): 115 to 875 s each on 16 vCPUs (AMD EPYC, Intel Xeon).", "HSE06 single point, 4 runs (171 atoms): 516 to 1,240 s each on 16 vCPUs (AMD EPYC, Intel Xeon)."]}